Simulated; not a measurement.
{"formula": "C16H12BrClO2S", "space_group": "P-1", "property": "spin–orbit splittings at the band edges", "method": {"name": "r²SCAN with spin–orbit coupling", "program": "dft", "known_error": "In our tests on 11 semiconductors with no atom heavier than tellurium, r²SCAN's split-off energies were typically 5% under the measured ones (in Carrier and Wei, arXiv:cond-mat/0403409), while its gaps are usually too narrow, and its spin splittings have had only one test against measurement (Sakano et al., arXiv:1205.3005)."}, "notes": ["The bands, and so the gap, were made self-consistent with spin–orbit coupling, with no atom moved.", "The crystal has an inversion, which with time reversal keeps every level twofold, so no band's spins are split.", "Coordinates of k are in the reciprocal axes of the conventional cell.", "The remaining notes are on the crystal's structure and ground state.", "In a crystal of molecules, the gap in r²SCAN+rVV10 was typically 35 to 45% narrower than by G₀W₀ in our tests."], "values": {"r²SCAN_gap_without_the_coupling_eV": 3.38, "r²SCAN_gap_with_the_coupling_eV": 3.38, "valence_top_at": "zone-boundary point k = (0, 0.5, 0.5)", "conduction_bottom_at": "near k = (0.5, 0.21, 0.25)", "valence_spin_splitting_meV": 0, "valence_spin_splitting_coefficient_α_eV_Å": 0, "conduction_spin_splitting_meV": 0, "conduction_spin_splitting_coefficient_α_eV_Å": 0}, "structure": {"cell": {"a": 6.066, "b": 9.886, "c": 12.494, "alpha": 83.83, "beta": 79.58, "gamma": 86.61}, "sites": [["C", "2i", 0.0065, 0.2258, 0.0017], ["C", "2i", 0.0148, 0.5558, 0.7842], ["C", "2i", 0.0336, 0.3197, 0.0725], ["C", "2i", 0.0414, 0.1515, 0.5692], ["C", "2i", 0.0547, 0.629, 0.5706], ["C", "2i", 0.113, 0.6599, 0.8301], ["C", "2i", 0.1757, 0.2057, 0.9014], ["C", "2i", 0.1671, 0.3238, 0.4251], ["C", "2i", 0.1769, 0.4801, 0.1452], ["C", "2i", 0.1787, 0.7981, 0.423], ["C", "2i", 0.1872, 0.8488, 0.9675], ["C", "2i", 0.2156, 0.2115, 0.4947], ["C", "2i", 0.2271, 0.6862, 0.4941], ["C", "2i", 0.3059, 0.7349, 0.8006], ["C", "2i", 0.3385, 0.8275, 0.8716], ["C", "2i", 0.3484, 0.5782, 0.1477], ["H", "2i", 0.1192, 0.1347, 0.8522], ["H", "2i", 0.2111, 0.3019, 0.8512], ["H", "2i", 0.2217, 0.9235, 0.0191], ["H", "2i", 0.3013, 0.3752, 0.3688], ["H", "2i", 0.2832, 0.6522, 0.2056], ["H", "2i", 0.3113, 0.8451, 0.363], ["H", "2i", 0.3349, 0.165, 0.9235], ["H", "2i", 0.3862, 0.1709, 0.4912], ["H", "2i", 0.3963, 0.6423, 0.4882], ["H", "2i", 0.401, 0.6302, 0.0665], ["H", "2i", 0.4244, 0.7226, 0.7262], ["H", "2i", 0.4964, 0.5268, 0.1746], ["O", "2i", 0.21, 0.4044, 0.0578], ["O", "2i", 0.3665, 0.4695, 0.6495], ["S", "2i", 0.1166, 0.4831, 0.6613], ["Br", "2i", 0.1123, -0.0024, 0.6633], ["Cl", "2i", 0.4193, 0.0796, 0.1621]], "relaxed_in": "r²SCAN+rVV10", "starting_structure": "a measured one from the Crystallography Open Database"}, "ground_state": {"method": "r²SCAN+rVV10", "program": "dft", "energy_above_hull_meV_per_atom": 243, "magnetic_order": "none"}, "notes_on_the_results": {"notes": ["Without the coupling, neither edge is a threefold level that lies clear of the other bands, so no split-off energy is given."]}, "run_times": {"this_property": ["r²SCAN single point, 2 runs (66 atoms): 7 s (16 k-points) and 48 s (64 k-points) on 16 vCPUs.", "r²SCAN single point with band energies, 3 runs (66 atoms, 16 k-points): from 21 s (bands at 73 k-points) to 85 s (bands at 86 k-points) on 16 vCPUs, summing to 2.4 min.", "r²SCAN+SOC single point with band energies (66 atoms, 16 k-points, with a search for the band edges over many further k-points): 41 s on 16 vCPUs (Intel Xeon).", "Together these used 63 vCPU-minutes."]}}